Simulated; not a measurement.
{"film": "amorphous In–Ga–Zn oxide (In:Ga:Zn = 1:4:1)", "defect": "one added H", "method": "Plane-wave PAW DFT in VASP 6.6.1, with the potentials In_d, Ga_d_GW, Zn, O and H, at 450 eV, in a periodic amorphous cell of about 72 metal atoms, made self-consistent at the one k-point (¼, ¼, ¼). Each run begins with a rough one in PBEsol, which in a charged cell gives a BRMIX warning, as it starts from neutral atoms. Every run is a single point at a structure that r²SCAN relaxed in our DFT code, in a cell that a learned potential had quenched. A defect's structure is a minimum from a search about one site. It needn't be the lowest there, nor its charge the stable one. The cell has one defect for about 100 O, and a uniform background cancels any charge. Its O are matched to the perfect film's by the least movement, which also names any vacant site, and a distance from the defect is from the nearest of that site and its H. r²SCAN and LAK are meta-GGAs, and HSE06 is a screened hybrid. A quadrupole coupling, as NMR sees it, is C_Q = eQV_zz/h, where V_zz is the largest principal value in size of the electric field gradient at the nucleus, with the atoms at rest and no spin. η is that tensor's asymmetry, from 0 to 1, and near 1 the sign of C_Q means little. Q is 2.85783 for ²H, −25.58 for ¹⁷O, 772 for ¹¹⁵In, 107 for ⁷¹Ga and 122 for ⁶⁷Zn, in mb (Pyykkö, Mol. Phys. 116, 1328, 2018), the last good to 8%. The cores are frozen, so their polarisation is left out. The atoms described are any H, any hydroxyl's O, the nearest metal to any H on metal and, where electrons are trapped, the nearby metal or pair of metals whose spheres gain most s electrons in r²SCAN. Beside an H, those must also match the metals that hold the electrons in our DFT code. If that leaves no O or no metal, the most changed one is added, which is that within 4 Å whose 1s level the defect moves most, up or down. In, Ga and Zn count as bonded to O within 2.65, 2.35 and 2.5 Å, and to H within 2.45, 2.2 and 2.25, and H to O within 1.3.", "film's_making": "The film is modelled by 8 cubic, periodic and stoichiometric cells of 174 atoms, with no surface and no hydrogen of their own. A learned potential cooled each from a melt, at 10 K/ps from 1,900 to 700 K, at no pressure. r²SCAN relaxed the cells to zero pressure, though a cube keeps a shear stress of about 1 GPa, and aged them: it put a vacancy (neutral, and +2) or a proton at each O, or a hydride beside each metal atom, relaxed, undid that and relaxed again, and kept any form that was over 0.04 eV lower with no O–O or metal–metal bond. A wider search can still find lower ones. A sputtered or ALD film isn't made so, and its structure may differ.", "known_errors": "Against PySCF's r²SCAN with all electrons in 11 small molecules, the gradients at In, Ga and Zn were on average 10 to 12% too small with the usual potentials, and 2 to 4% with semicore ones, which free the next s and p shells. With either they were about 4% too small at O, and 3% too large at H. In four cells of amorphous InGaZnO₄, semicore potentials raised In's by 10%, Ga's by 9% and Zn's by 4%. No value here is corrected for that. In five defects' cells with the usual potentials, a cutoff of 600 eV or four k-points moved an element's in r²SCAN by under 1% on average. No larger cell was tried, and no second code has repeated a film.", "lab_check": "Against seven measured couplings of Zn, Ga and O in crystalline oxides and hydroxides, r²SCAN's median miss was 20%, which misses our bar of 15%, LAK's 20% and HSE06's 18%. r²SCAN's were 20 to 26% too small at three Ga, 43% at the one Zn, and up to 17% too large at three O. With semicore potentials, which we tried afterwards, its median miss was 18%. We found none at In or H, or in a film.", "series": "Quadrupole couplings: added H atoms in amorphous In–Ga–Zn oxide (In:Ga:Zn = 1:4:1)", "cell": {"name": "cell 6, site 136", "atoms_with_no_defect": "In12 Ga48 Zn12 O102", "side_Å": 13.08, "film's_density_g/cm³": 5.53}, "charge": "−1", "hydrogen_is": "a hydroxyl", "atoms_within_4_Å_of_the_defect_or_described_below,_by_their_numbers_in_this_cell,_xyz_in_Å": "H 174: 0.00 0.00 0.00; O 138: 0.57 0.27 -0.77; O 77: -0.98 0.10 1.47; Ga 27: 1.10 2.06 -0.11; O 147: 1.50 -1.80 0.60; Zn 66: -0.42 -0.26 -2.53; Ga 37: 2.37 -0.70 -0.81; O 141: 1.77 1.45 1.51; In 3: -0.73 -2.08 1.72; Zn 67: 0.33 0.73 2.74; Ga 46: -2.58 0.94 1.25; O 111: -0.52 2.98 -0.15; O 136: -2.04 -2.31 0.17; O 109: -2.85 1.30 -0.54; O 159: -0.98 1.55 -2.72; Ga 31: -1.82 2.54 -1.42; O 168: 0.76 -1.26 3.16; O 86: -1.48 -1.86 -2.68; O 103: 2.23 -2.29 -1.74; Ga 39: 2.29 -1.76 2.28; O 72: 2.29 2.72 -1.28; Ga 16: 1.46 -3.50 -0.32; Ga 57: -1.59 -3.18 -1.41; O 91: 3.86 -0.25 0.14; In 11: 3.17 1.25 -2.65", "about_this_form": ["Its H is bonded as at charge +1, and metals nearby trap the two further electrons. Except in Ga-rich films with no In, such forms nearly always lie over their site's form at +1 in HSE06, even with the Fermi level at the conduction edge.", "The film doesn't go back once this defect is undone, so its changes include a lasting rearrangement."], "nuclei": [{"nucleus": "²H of atom 174", "is": "a hydroxyl's H", "neighbours_(and_how_many_O_each_metal_has)": "nearest O at 1.002 and 1.77 Å; its O has Ga at 1.97 Å (4 O), Ga at 2.04 Å (4 O), Zn at 2.09 Å (4 O)", "C_Q_MHz": {"r²SCAN": 0.196, "LAK": 0.194, "HSE06": 0.197}, "η": {"r²SCAN": 0.06, "LAK": 0.06, "HSE06": 0.06}}, {"nucleus": "¹⁷O of atom 138", "is": "a hydroxyl's O", "neighbours_(and_how_many_O_each_metal_has)": "Ga at 1.97 Å (4 O), Ga at 2.04 Å (4 O), Zn at 2.09 Å (4 O); H at 1.002 Å", "from_the_defect_Å": 1.0, "in_the_perfect_film": "Ga at 1.81 Å (4 O), Ga at 1.86 Å (4 O), Zn at 1.95 Å (4 O)", "moved_from_there_Å": 0.52, "in_the_perfect_film_in_r²SCAN": {"C_Q_MHz": 4.98, "η": 0.4}, "C_Q_MHz": {"r²SCAN": -4.37, "LAK": -4.63, "HSE06": -4.38}, "η": {"r²SCAN": 0.79, "LAK": 0.73, "HSE06": 0.8}}, {"nucleus": "¹¹⁵In of atom 11", "is": "a metal with a share of the trapped electrons", "neighbours": "O at 2.13, 2.19 and 2.21 Å; nearest metal Ga at 2.80 Å", "from_the_defect_Å": 4.32, "in_the_perfect_film": "O at 2.04, 2.04, 2.14, 2.18 and 2.44 Å; nearest metal Ga at 3.21 Å", "moved_from_there_Å": 0.48, "s_electrons_gained_in_r²SCAN": 0.22, "in_the_perfect_film_in_r²SCAN": {"C_Q_MHz": -284, "η": 0.84}, "C_Q_MHz": {"r²SCAN": -338, "LAK": -351, "HSE06": -362}, "η": {"r²SCAN": 0.48, "LAK": 0.45, "HSE06": 0.45}}], "other_atoms_within_4_Å": {"columns": "the atom (and its neighbours), its distance from the defect in Å, C_Q in MHz in the perfect film in r²SCAN, the same here in r²SCAN, LAK and HSE06, and η here in r²SCAN", "rows": ["O 77 (InGaZn) 1.77 4.54 -3.43 -3.21 -3.61 0.81", "Ga 27 (4 O) 2.33 6.1 26.8 27.0 27.7 0.24", "O 147 (InGa3) 2.42 3.20 -2.63 -2.53 -2.66 0.65", "Zn 66 (4 O) 2.58 -21.9 -26.1 -26.3 -27.0 0.52", "Ga 37 (4 O) 2.60 20.5 -20.1 -19.8 -21.1 0.43", "O 141 (Ga2Zn) 2.73 -5.34 5.64 5.30 5.81 0.83", "In 3 (6 O) 2.80 239 -197 -195 -209 0.80", "Zn 67 (4 O) 2.86 -25.9 -25.5 -25.6 -26.5 0.30", "Ga 46 (4 O) 3.02 -17.7 -14.7 -14.7 -15.3 0.54", "O 111 (Ga3) 3.02 6.04 5.65 5.35 5.81 0.54", "O 136 (InGaZn) 3.09 4.63 4.37 4.04 4.54 0.32", "O 109 (InGa2) 3.18 4.93 4.93 4.49 5.23 0.32", "O 159 (InGaZn) 3.28 5.35 5.50 5.06 5.73 0.19", "Ga 31 (4 O) 3.43 -12.3 -13.0 -13.0 -13.7 0.80", "O 168 (InGaZn2) 3.48 -2.01 1.98 1.87 1.99 0.80", "O 86 (Ga2Zn) 3.59 4.87 4.65 4.29 4.82 0.30", "O 103 (InGa2) 3.64 4.47 4.46 4.03 4.67 0.36", "Ga 39 (4 O) 3.69 15.9 16.5 16.4 17.0 0.69", "O 72 (In2Ga) 3.78 4.68 4.73 4.42 4.94 0.57", "Ga 16 (5 O) 3.81 -11.6 -10.3 -10.3 -10.5 0.06", "Ga 57 (4 O) 3.82 -16.7 -17.2 -17.2 -17.9 0.52", "O 91 (Ga2, was InGa2) 3.87 5.16 5.27 5.02 5.50 0.78"]}, "run_times": ["r²SCAN ground state, with core levels and field gradients, in VASP, 2 runs (174 to 175 atoms): 579 to 665 s each on 16 vCPUs (Intel Xeon).", "LAK ground state, with core levels and field gradients, in VASP (175 atoms): 1,023 s on 16 vCPUs (AMD EPYC).", "HSE06 ground state, with core levels and field gradients, in VASP (175 atoms): 4,285 s on 16 vCPUs (Intel Xeon)."]}